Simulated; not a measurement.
{"formula": "LiTlPuCl6", "space_group": "P-31c", "property": "magnetic ordering temperature, exchange couplings and magnons", "method": {"name": "r²SCAN+U (U = 1 eV on Pu) fit to collinear orders' energies, with a classical Monte Carlo", "program": "The DFT code and UppASD 6.0.2", "known_error": "Our tests had too few crystals with such spins to give its error."}, "notes": ["These values belong to the calculated collinear order, which may well not be the real one, and another order would have others.", "The couplings are from the energies of collinear orders, with the relaxed crystal held. 9 runs were made, in cells of up to 36 atoms. The k-meshes have 8 to 32 points. The order's distortion, which is averaged out of the structure, is left out of these runs too. It lowers the calculated order, so the model can understate that order's stability and its ordering temperature.", "The Curie–Weiss temperature is much rougher than an ordering temperature, and can have the wrong sign where couplings compete.", "With the same couplings, quantum spins S would have mean-field and Curie–Weiss temperatures (S + 1)/S times as large as these classical ones.", "With a U the couplings and magnons may still be too strong. Classical spins order too low, which can hide that in the temperature.", "The remaining notes are on the crystal's structure and ground state.", "An order of f orbitals can distort a crystal far more here than it really does.", "r²SCAN+U can choose the wrong magnetic order, or give one to a crystal that really has none."], "caution": "Some of these results are doubtful; see the notes after them.", "structure": {"cell": {"a": 6.753, "c": 13.933}, "sites": [["Li", "2c", "1/3", "2/3", 0.25], ["Tl", "2b", 0, 0, 0], ["Pu", "2d", "2/3", "1/3", 0.25], ["Cl", "12i", -0.0027, 0.3655, 0.6447]], "relaxed_in": "r²SCAN+U (U = 1 eV on Pu)", "starting_structure": "a calculated one from the Alexandria database"}, "values": {"curie_temperature_K": null}, "ground_state": {"method": "r²SCAN+U", "program": "dft", "energy_above_hull_meV_per_atom": 12, "magnetic_order": "ferromagnetic", "kind_of_order_is_decided_in_this_method": false}, "notes_on_the_results": {"notes": ["The fit is too poor for any of the figures below to be given as a value. Such a misfit comes from couplings of more than two spins, from orbitals that are filled differently in different orders, or from longer couplings than could be fitted.", "They are fitted to E = −Σ J e·e over pairs of unit vectors, so a positive J favours parallel spins. There are 2 couplings, out to 8.0 Å, which take in those of longer bonds. Of the couplings, 1 is too small to tell from none, and taken as none. The fit misses the energies by 0.03 meV per spin, where those energies span 0.39 meV per spin. The spins are Pu 4.0 μB, by the orders' net moments. Spin–orbit coupling is left out, and the functional describes the f moments of Pu badly, so what follows may be far from the truth.", "The chief couplings in meV, each with the first atom's number of such neighbours: Pu–Pu +0.09 (6 at 6.75 Å).", "All of one atom's couplings add up to: Pu +0.52 meV.", "In the model this order is stable against every small turn, so no spiral, canting or other order lies lower.", "In a classical Monte Carlo (UppASD) it orders at 1.00 K, against 2.0 K in mean field. In one direction its order has next to no stiffness, since its layers or chains are hardly coupled or since couplings cancel, and a lone layer or chain of such spins never quite orders. So the Monte Carlo's figure is only an estimate: the temperature at which the order spreads across the finite sample that was simulated, or across one of its layers. Whether and where the real crystal orders would depend on its anisotropy and on quantum fluctuations, which are left out. The Curie–Weiss temperature is +2.0 K for these classical spins.", "Magnons, by UppASD's linear spin-wave theory without anisotropy: their band is 0.39 meV wide, and some spins twist almost freely, at least in one direction, so no stiffness is given for the long waves.", "The remaining notes are on the crystal's structure and ground state.", "The ground state's moments on plutonium are the spins alone, without the orbital moments that spin–orbit coupling brings. The real moments on plutonium, and their order, may be quite different, or they may vanish.", "The magnetic order is undecided, since the lowest states are too close to rank with confidence.", "An order of the f orbitals strains the crystal by up to 1.2% and shifts atoms by up to 0.05 Å, which is averaged out in the structure that is given."]}, "run_times": {"this_property": ["r²SCAN+U single point, 2 runs (18 atoms, 32 k-points, spin-polarised): 1.8 to 2.5 min each on 4 vCPUs (Intel Xeon).", "r²SCAN+U single point, 7 runs (36 atoms, spin-polarised): from 46 s (8 k-points) to 2.3 min (16 k-points) on 16 vCPUs (Intel Xeon), summing to 9.3 min.", "UppASD, classical Heisenberg Monte Carlo temperature scan with the model's ground state and spin waves (2 spins and 6 couplings per cell, supercells of some thousands of spins): 34 s on 16 vCPUs (AMD EPYC).", "Together these used 2.9 vCPU-hours."]}}